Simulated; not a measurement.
{"formula": "C9H18Cl4N3O2P3", "space_group": "P-1", "property": "electric field gradients and quadrupole couplings", "method": {"name": "r²SCAN+rVV10", "program": "dft", "known_error": "In our tests on 74 crystals, 83 quadrupole couplings of various elements lay typically 10% from the measured ones, and within 25% four times in five, though small ones can be far off."}, "notes": ["The gradients are for atoms at rest. Vzz is the tensor's principal value of largest size. A coupling is the size of eQVzz/h, for the isotope's tabulated quadrupole moment Q (Stone, IAEA, INDC(NDS)-0833, 2021). A site's number counts its element's sites in the structure's order.", "Our tests had no ²H, and no ¹⁴N in a molecule. Where water or a CH₃, NH₃ or NH₄ group turns, a measured coupling is an average, and can be far smaller.", "The remaining notes are on the crystal's structure and ground state.", "In a crystal of molecules, the gap in r²SCAN+rVV10 was typically 35 to 45% narrower than by G₀W₀ in our tests."], "caution": "Some of these results are doubtful; see the notes after them.", "structure": {"cell": {"a": 8.123, "b": 8.941, "c": 12.673, "alpha": 83.34, "beta": 84.74, "gamma": 71.04}, "sites": [["C", "2i", 0.0796, 0.0998, 0.2235], ["C", "2i", 0.0892, 0.0512, 0.1101], ["C", "2i", 0.1084, 0.8084, 0.7425], ["C", "2i", 0.151, 0.3614, 0.1552], ["C", "2i", 0.1638, 0.9554, 0.3009], ["C", "2i", 0.188, 0.2116, 0.2322], ["C", "2i", 0.2674, 0.5828, 0.0731], ["C", "2i", 0.274, 0.9771, 0.0637], ["C", "2i", 0.2996, 0.432, 0.1485], ["H", "2i", 0.02, 0.1557, 0.0585], ["H", "2i", 0.0162, 0.9676, 0.111], ["H", "2i", 0.0303, 0.4509, 0.1799], ["H", "2i", 0.1177, 0.7814, 0.6599], ["H", "2i", 0.1531, 0.6975, 0.7932], ["H", "2i", 0.1366, 0.9852, 0.3833], ["H", "2i", 0.1331, 0.3352, 0.0755], ["H", "2i", 0.1547, 0.6773, 0.1021], ["H", "2i", 0.1717, 0.2449, 0.3141], ["H", "2i", 0.2422, 0.5624, -0.0065], ["H", "2i", 0.2723, 0.9431, 0.9839], ["H", "2i", 0.3042, 0.9155, 0.2847], ["H", "2i", 0.3187, 0.4574, 0.2283], ["H", "2i", 0.3254, 0.1418, 0.2207], ["H", "2i", 0.3504, 0.0585, 0.0579], ["H", "2i", 0.3433, 0.8703, 0.1124], ["H", "2i", 0.3797, 0.6255, 0.0652], ["H", "2i", 0.4213, 0.3426, 0.1233], ["P", "2i", 0.022, 0.23, 0.6269], ["P", "2i", 0.2939, 0.2654, 0.7215], ["P", "2i", 0.3032, 0.9828, 0.6574], ["O", "2i", 0.1098, 0.8176, 0.2879], ["O", "2i", 0.2331, 0.8907, 0.7556], ["N", "2i", 0.1048, 0.3411, 0.6791], ["N", "2i", 0.1543, 0.0761, 0.5783], ["N", "2i", 0.4004, 0.0861, 0.7058], ["Cl", "2i", 0.1249, 0.6355, 0.4888], ["Cl", "2i", 0.2793, 0.2983, 0.8775], ["Cl", "2i", 0.4422, 0.4017, 0.662], ["Cl", "2i", 0.4789, 0.8154, 0.5774]], "relaxed_in": "r²SCAN+rVV10", "starting_structure": "a measured one from the Crystallography Open Database"}, "values": {"sites": {"C1": {"Vzz_1e21_V_per_m2": 0.45, "asymmetry": 0.96}, "C2": {"Vzz_1e21_V_per_m2": 0.68, "asymmetry": 0.93}, "C3": {"Vzz_1e21_V_per_m2": 5.38, "asymmetry": 0.12}, "C4": {"Vzz_1e21_V_per_m2": -0.58, "asymmetry": 0.69}, "C5": {"Vzz_1e21_V_per_m2": 5.63, "asymmetry": 0.21}, "C6": {"Vzz_1e21_V_per_m2": 0.88, "asymmetry": 0.7}, "C7": {"Vzz_1e21_V_per_m2": 0.44, "asymmetry": 0.16}, "C8": {"Vzz_1e21_V_per_m2": 0.57, "asymmetry": 0.15}, "C9": {"Vzz_1e21_V_per_m2": -0.43, "asymmetry": 0.5}, "H1": {"Vzz_1e21_V_per_m2": 2.73, "asymmetry": 0.03, "isotope": "2H", "quadrupole_coupling_size_MHz": 0.188, "highest_NQR_line_MHz": 0.143}, "H2": {"Vzz_1e21_V_per_m2": 2.75, "asymmetry": 0.03, "isotope": "2H", "quadrupole_coupling_size_MHz": 0.19, "highest_NQR_line_MHz": 0.144}, "H3": {"Vzz_1e21_V_per_m2": 2.75, "asymmetry": 0.03, "isotope": "2H", "quadrupole_coupling_size_MHz": 0.19, "highest_NQR_line_MHz": 0.144}, "H4": {"Vzz_1e21_V_per_m2": 2.65, "asymmetry": 0.11, "isotope": "2H", "quadrupole_coupling_size_MHz": 0.183, "highest_NQR_line_MHz": 0.142}, "H5": {"Vzz_1e21_V_per_m2": 2.7, "asymmetry": 0.08, "isotope": "2H", "quadrupole_coupling_size_MHz": 0.187, "highest_NQR_line_MHz": 0.144}, "H6": {"Vzz_1e21_V_per_m2": 2.57, "asymmetry": 0.12, "isotope": "2H", "quadrupole_coupling_size_MHz": 0.178, "highest_NQR_line_MHz": 0.139}, "H7": {"Vzz_1e21_V_per_m2": 2.76, "asymmetry": 0.03, "isotope": "2H", "quadrupole_coupling_size_MHz": 0.191, "highest_NQR_line_MHz": 0.144}, "H8": {"Vzz_1e21_V_per_m2": 2.8, "asymmetry": 0.02, "isotope": "2H", "quadrupole_coupling_size_MHz": 0.194, "highest_NQR_line_MHz": 0.146}, "H9": {"Vzz_1e21_V_per_m2": 2.68, "asymmetry": 0.04, "isotope": "2H", "quadrupole_coupling_size_MHz": 0.185, "highest_NQR_line_MHz": 0.141}, "H10": {"Vzz_1e21_V_per_m2": 2.81, "asymmetry": 0.03, "isotope": "2H", "quadrupole_coupling_size_MHz": 0.194, "highest_NQR_line_MHz": 0.147}, "H11": {"Vzz_1e21_V_per_m2": 2.79, "asymmetry": 0.02, "isotope": "2H", "quadrupole_coupling_size_MHz": 0.193, "highest_NQR_line_MHz": 0.146}, "H12": {"Vzz_1e21_V_per_m2": 2.69, "asymmetry": 0.09, "isotope": "2H", "quadrupole_coupling_size_MHz": 0.186, "highest_NQR_line_MHz": 0.143}, "H13": {"Vzz_1e21_V_per_m2": 2.73, "asymmetry": 0.02, "isotope": "2H", "quadrupole_coupling_size_MHz": 0.189, "highest_NQR_line_MHz": 0.143}, "H14": {"Vzz_1e21_V_per_m2": 2.68, "asymmetry": 0.05, "isotope": "2H", "quadrupole_coupling_size_MHz": 0.185, "highest_NQR_line_MHz": 0.141}, "H15": {"Vzz_1e21_V_per_m2": 2.82, "asymmetry": 0.02, "isotope": "2H", "quadrupole_coupling_size_MHz": 0.195, "highest_NQR_line_MHz": 0.147}, "H16": {"Vzz_1e21_V_per_m2": 2.84, "asymmetry": 0.03, "isotope": "2H", "quadrupole_coupling_size_MHz": 0.196, "highest_NQR_line_MHz": 0.149}, "H17": {"Vzz_1e21_V_per_m2": 2.84, "asymmetry": 0.02, "isotope": "2H", "quadrupole_coupling_size_MHz": 0.196, "highest_NQR_line_MHz": 0.148}, "H18": {"Vzz_1e21_V_per_m2": 2.7, "asymmetry": 0.03, "isotope": "2H", "quadrupole_coupling_size_MHz": 0.186, "highest_NQR_line_MHz": 0.141}, "P1": {"Vzz_1e21_V_per_m2": 5.07, "asymmetry": 0.6}, "P2": {"Vzz_1e21_V_per_m2": -5.72, "asymmetry": 0.78}, "P3": {"Vzz_1e21_V_per_m2": 5.21, "asymmetry": 0.62}, "O1": {"Vzz_1e21_V_per_m2": 15.1, "asymmetry": 0.61, "isotope": "17O", "quadrupole_coupling_size_MHz": 9.34, "highest_NQR_line_MHz": 2.64}, "O2": {"Vzz_1e21_V_per_m2": 15.2, "asymmetry": 0.6, "isotope": "17O", "quadrupole_coupling_size_MHz": 9.41, "highest_NQR_line_MHz": 2.66}, "N1": {"Vzz_1e21_V_per_m2": 5.89, "asymmetry": 0.29, "isotope": "14N", "quadrupole_coupling_size_MHz": 2.91, "highest_NQR_line_MHz": 2.39}, "N2": {"Vzz_1e21_V_per_m2": 5.54, "asymmetry": 0.84, "isotope": "14N", "quadrupole_coupling_size_MHz": 2.74, "highest_NQR_line_MHz": 2.63}, "N3": {"Vzz_1e21_V_per_m2": 5.99, "asymmetry": 0.36, "isotope": "14N", "quadrupole_coupling_size_MHz": 2.96, "highest_NQR_line_MHz": 2.49}, "Cl1": {"Vzz_1e21_V_per_m2": 27.2, "asymmetry": 0.04, "Vzz_axis": "towards a neighbouring P", "isotope": "35Cl", "quadrupole_coupling_size_MHz": 53.7, "highest_NQR_line_MHz": 26.8}, "Cl2": {"Vzz_1e21_V_per_m2": 27.9, "asymmetry": 0.03, "Vzz_axis": "towards a neighbouring P", "isotope": "35Cl", "quadrupole_coupling_size_MHz": 55.1, "highest_NQR_line_MHz": 27.6}, "Cl3": {"Vzz_1e21_V_per_m2": 28.2, "asymmetry": 0.01, "Vzz_axis": "towards a neighbouring P", "isotope": "35Cl", "quadrupole_coupling_size_MHz": 55.8, "highest_NQR_line_MHz": 27.9}, "Cl4": {"Vzz_1e21_V_per_m2": 27.7, "asymmetry": 0.04, "Vzz_axis": "towards a neighbouring P", "isotope": "35Cl", "quadrupole_coupling_size_MHz": 54.7, "highest_NQR_line_MHz": 27.4}}}, "ground_state": {"method": "r²SCAN+rVV10", "program": "dft", "energy_above_hull_meV_per_atom": 165, "magnetic_order": "none"}, "notes_on_the_results": {"notes": ["By Löwdin's projections, Cl2's p orbital along the axis of Vzz holds 1.43 electrons, and the two across it 1.92 each on average; Cl3's p orbital along the axis of Vzz holds 1.43 electrons, and the two across it 1.92 each on average; Cl4's p orbital along the axis of Vzz holds 1.44 electrons, and the two across it 1.92 each on average. These counts move charge from anions to cations, so they compare only between sites with like neighbours, and to about 0.03 electron. In our tests such counts followed large changes of a gradient, but not always those of about 10%.", "Where the asymmetry is near 1, Vzz's sign and axis say little."]}, "run_times": {"this_property": ["r²SCAN+rVV10 single point with electric field gradients (78 atoms, 60 k-points): 51 s on 16 vCPUs (Intel Xeon).", "r²SCAN+rVV10 single point (78 atoms, 60 k-points): 2.6 min on 16 vCPUs (Intel Xeon).", "Together these used 55 vCPU-minutes."]}}